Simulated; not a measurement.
{"formula": "La2NiPt4Si3", "space_group": "P-4m2", "property": "magnetic moments under pressure", "method": {"name": "r²SCAN, from cells of slightly less and more volume with the shape and atoms relaxed, at 0 K", "program": "dft", "known_error": "In our tests of r²SCAN on three strongly magnetic metals, the net moment's fall with pressure was within 12% of the measured one in two of them, but three times too small in YFe₂, and in 29 crystals whose d ln m/d ln V was 1 or more, another meta-GGA found no magnetic order in half, and typically differed by a factor of two in the rest."}, "notes": ["The values leave out spin–orbit coupling."], "caution": "The crystal's structure or ground state is in some doubt; see the notes after the results.", "values": {"log_moment_slope_with_log_volume": null, "hydrostatic_bulk_modulus_GPa": 152}, "structure": {"cell": {"a": 4.279, "c": 9.913}, "sites": [["La", "2g", 0, 0.5, 0.2382], ["Ni", "1a", 0, 0, 0], ["Pt", "1c", 0.5, 0.5, 0.5], ["Pt", "1d", 0, 0, 0.5], ["Pt", "2g", 0, 0.5, 0.8705], ["Si", "1b", 0.5, 0.5, 0], ["Si", "2g", 0, 0.5, 0.6284]], "relaxed_in": "r²SCAN", "starting_structure": "a calculated one from the Alexandria database"}, "ground_state": {"method": "r²SCAN", "program": "dft", "energy_above_hull_meV_per_atom": 63, "magnetic_order": "ferromagnetic", "kind_of_order_is_decided_in_this_method": false}, "notes_on_the_results": {"notes": ["With 2% less and more volume (steps of 0.02 in ln V), and the shape and atoms relaxed, in the same magnetic order, the pressure changes by +3.19 and −2.90 GPa, which is a bulk modulus of 152 GPa. Each 1% of volume changes a by 0.40% and c by 0.20%.", "The moments are too weak for a slope, at 0.047 μB per atom. From the squeezed cell to the stretched one, the integral of the spin density's size is 0.032, 0.047 and 0.059 μB per atom.", "The remaining notes are on the crystal's structure and ground state.", "The magnetic order is undecided, since the lowest states are too close to rank with confidence. DFT often gives a metal weak moments that the real one lacks, so this one's may not be real."]}, "run_times": {"this_property": ["r²SCAN relaxation in a fixed cell, 5 runs (10 atoms, 486 k-points, spin-polarised): from 19 s (1 step) to 52 s (4 steps) on 16 vCPUs (AMD EPYC), summing to 3.2 min."]}}